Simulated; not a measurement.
{"material": "rutile TiO₂ with 1 Ca for Ti and 2 interstitial H in 8 formula units, in the lowest arrangement found, stress-free", "wanted": "its energy against competing phases", "series": ["rutile TiO₂ with 1 Ca for Ti in 8 formula units, made neutral, in the lowest arrangement found, stress-free: what makes it neutral changes", "rutile TiO₂ with 1 M for Ti and 2 interstitial H in 8 formula units, in the lowest arrangement found, stress-free: M changes", "rutile TiO₂ with n times 1 Ca for Ti and 2 interstitial H, in the lowest arrangement found, stress-free: the share changes"], "method": "Plane-wave PAW DFT in VASP 6.6.1 (a patched build, r10), at 0 K and without spin, in a neutral periodic cell, Ti₇CaH₂O₁₆. It has a cutoff of 600 eV, mostly the GW potentials, a correction for Pulay stress, and 16 k-points, moved a quarter of a step off Γ. The learned potential PET-MAD relaxed all 79 distinct arrangements of the added and missing atoms. It then searched for distortions from 222 shaken starts, and PBEsol relaxed its lowest 6 minima and went on from the lowest. The arrangements had two searches, of which the second and longer favoured symmetric ones, and replaced the first only if PBEsol put it 3 meV per formula unit lower. Each functional relaxed the atoms and the lattice itself, and went on downhill wherever a vibration at Γ was unstable, alone or with a strain, whose stiffness was taken from the learned potential. So only distortions with this cell's period were tried. Each other phase has its own search and relaxations, in a cell and on a k-mesh of its own. HSE06's energies are for the r²SCAN+rVV10 structures, as PBEsol's on a fine k-mesh plus the hybrid's change from it on a coarse one.", "definitions": "A formula unit is that of the undoped host, TiO₂, with its share of any added or missing atoms. Energies have no zero-point or thermal part, and no surfaces. A cell's framework is the bonds of the cations on Ti's sites, up to 1.3 times each one's mean length. The cell counts as its phase while it keeps most of the ideal framework's bonds, gains few others, and keeps roughly its shape, so it may be tilted, distorted, or rebuilt around a dopant. Coordinations are Hoppe's effective ones.", "known_errors": ["Against measurements, where the first method is judged by marks that were set beforehand.", "The enthalpy from undoped rutile to anatase, brookite and α-PbO₂-type TiO₂, in r²SCAN+rVV10, PBEsol, the LDA and HSE06: 3 changes are off by 169%, 287%, 240% and 305% of their mean size (mark 50%); the sign is right in 0, 0, 0 and 0 of 3 (mark 100%). That misses.", "Every method here puts undoped anatase, brookite and α-PbO₂-type TiO₂ below rutile, though all three are measured to lie above it.", "In four cases, finer k-meshes moved these energies by up to 1.5 meV per formula unit (6% of that difference), and HSE06's by up to 4 meV (1% of that one).", "A doped cell is one arrangement, and not an average over them. So the arrangement, and the cell's shape, can decide the sign of a change, and of a trend with the share.", "The learned potential slightly favours polar forms. Of the first 135 cells that were searched again from another seed, two ended lower, by 1 and 4 meV per formula unit. "], "the anatase phase's energy over the rutile one's, in meV per formula unit": {"r²SCAN+rVV10": -1.4, "PBEsol": -43.7, "LDA": -18.8, "HSE06": -78.1, "methods_agree_on_the_sign": "too close to tell"}, "changes": {"from": "rutile TiO₂, stress-free", "the anatase phase's energy over the rutile one's, in meV per formula unit": {"r²SCAN+rVV10": 2.9, "PBEsol": 19.1, "LDA": 15.8, "HSE06": 13.2, "methods_agree_on_the_sign": "yes"}}, "each_phase_in_r²SCAN+rVV10": {"rutile": {"space_group": "Cm", "a_b_c_A": [4.582, 4.842, 3.024], "volume_per_formula_unit_A3": 33.47, "mean_bond_A_and_coordination": {"Ti": [1.934, 5.3], "Ca": [2.256, 6.0], "H": [0.979, 1.0]}, "framework's_bonds": {"ideal": 48, "lost": 1, "new": 0}, "largest_shift_from_an_ideal_site_A": 0.37, "HSE06_gap_eV": 3.89}, "anatase": {"space_group": "P1", "a_b_c_A": [3.81, 3.728, 10.24], "volume_per_formula_unit_A3": 36.36, "mean_bond_A_and_coordination": {"Ti": [1.931, 5.5], "Ca": [2.307, 5.8], "H": [0.976, 1.0]}, "framework's_bonds": {"ideal": 48, "lost": 1, "new": 0}, "largest_shift_from_an_ideal_site_A": 0.91, "HSE06_gap_eV": 3.82}}, "run_times": ["a search with the learned potential PET-MAD, 2 runs (26 atoms): 157 to 189 s each on 16 vCPUs (AMD EPYC, Intel Xeon).", "a search with the learned potential PET-MAD, 2 runs (26 atoms): 223 to 277 s each on 32 vCPUs (AMD EPYC).", "PBEsol relaxation in VASP, 14 runs (26 atoms): 186 to 1,100 s each on 16 vCPUs (AMD EPYC, Intel Xeon).", "PBEsol forces on displaced atoms in VASP, 16 runs (26 atoms): 617 to 1,375 s each on 16 vCPUs (AMD EPYC, Intel Xeon).", "r²SCAN+rVV10 relaxation in VASP, 2 runs (26 atoms): 994 to 1,174 s each on 16 vCPUs (AMD EPYC).", "PBEsol permittivity and Born charges by perturbation theory in VASP, 3 runs (26 atoms): 800 to 1,229 s each on 16 vCPUs (AMD EPYC).", "r²SCAN+rVV10 forces on displaced atoms in VASP, 11 runs (26 atoms): 832 to 1,318 s each on 16 vCPUs (AMD EPYC, Intel Xeon).", "r²SCAN+rVV10 relaxation under constant forces in VASP, 2 runs (26 atoms): 1,367 to 1,437 s each on 16 vCPUs (Intel Xeon).", "r²SCAN+rVV10 levels on a fine mesh in VASP (26 atoms): 574 s on 16 vCPUs (Intel Xeon).", "PBEsol relaxation under constant forces in VASP, 2 runs (26 atoms): 255 s each on 16 vCPUs (AMD EPYC, Intel Xeon).", "PBEsol levels on a fine mesh in VASP, 3 runs (26 atoms): 214 to 370 s each on 16 vCPUs (AMD EPYC, Intel Xeon).", "LDA relaxation in VASP, 2 runs (26 atoms): 256 to 748 s each on 16 vCPUs (AMD EPYC).", "LDA forces on displaced atoms in VASP, 9 runs (26 atoms): 93 to 1,080 s each on 16 vCPUs (AMD EPYC).", "LDA permittivity and Born charges by perturbation theory in VASP (26 atoms): 1,227 s on 16 vCPUs (AMD EPYC).", "LDA relaxation under constant forces in VASP, 2 runs (26 atoms): 300 to 330 s each on 16 vCPUs (AMD EPYC).", "LDA levels on a fine mesh in VASP (26 atoms): 271 s on 16 vCPUs (AMD EPYC).", "HSE06 single point in VASP, 2 runs (26 atoms): 549 to 693 s each on 32 vCPUs (AMD EPYC, Intel Xeon).", "dielectric-dependent hybrid single point in VASP (26 atoms): 609 s on 32 vCPUs (AMD EPYC)."]}